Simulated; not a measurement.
{"material": "amorphous Ge₁₁Te₈₉", "nominal_atomic_percent": {"Ge": 11.0, "Te": 89.0}, "how_its_cells_were_made": "A learned potential (a NEP) cooled 6 melts of about 100 atoms (starting temperature 1200 K) at 0.7 K/ps, under 0.3 GPa, and another, PET-MAD, annealed them. VASP, in r²SCAN+rVV10 without spin, then relaxed each glass's atoms and volume at 0 K. The melts were cooled under a load, which was chosen to bring six trial glasses near their measured densities. So fast a quench leaves more disorder than a real glass has, and the composition may really crystallise or unmix.", "cell": "Number 4 of 6. One cell's values scatter about the glass's.", "atoms_in_the_cell": {"Ge": 11, "Te": 89}, "structure": {"method": "A learned potential's quench, last relaxed in r²SCAN+rVV10 by our DFT code.", "cubic_cell_side_angstrom": 15.277, "positions_angstrom": {"Ge": [[6.84, 11.31, 14.55], [3.74, 4.81, 13.53], [0.76, 6.79, 8.66], [12.98, 2.03, 1.14], [4.77, 3.64, 6.74], [6.67, 7.63, 4.69], [1.61, 11.44, 8.75], [8.16, 4.62, 13.39], [14.82, 7.19, 1.07], [3.5, 14.9, 6.76], [9.82, 1.06, 14.31]], "Te": [[4.54, 5.93, 7.91], [11.29, 3.56, 2.46], [6.03, 3.87, 10.61], [12.35, 13.31, 12.3], [10.96, 3.18, 6.97], [7.24, 10.31, 5.3], [14.78, 4.42, 9.03], [7.77, 6.7, 7.12], [2.65, 13.78, 9.25], [1.08, 3.75, 0.64], [4.5, 8.5, 14.27], [7.44, 8.5, 9.51], [6.38, 5.65, 1.17], [0.61, 11.4, 6.26], [13.06, 12.92, 3.79], [13.88, 8.83, 13.31], [4.37, 0.8, 4.29], [2.15, 3.98, 11.61], [0.23, 14.43, 15.05], [4.33, 2.63, 14.79], [11.81, 9.8, 1.75], [10.51, 6.86, 6.85], [5.68, 6.12, 12.38], [10.97, 14.9, 9.0], [0.32, 0.27, 10.9], [9.13, 0.74, 11.76], [0.15, 5.19, 2.85], [3.27, 2.05, 8.33], [3.66, 9.76, 8.98], [14.39, 8.75, 7.96], [12.88, 12.82, 9.59], [12.11, 7.06, 1.45], [12.83, 11.94, 6.35], [10.1, 9.18, 9.77], [1.9, 13.6, 5.06], [12.77, 3.68, 4.85], [13.15, 0.69, 12.19], [8.53, 6.74, 15.05], [8.98, 7.48, 3.27], [15.13, 9.21, 2.99], [2.68, 14.92, 1.1], [3.38, 9.21, 5.67], [7.35, 3.33, 2.3], [2.03, 6.5, 6.33], [11.73, 15.08, 0.32], [10.27, 10.09, 14.57], [4.76, 12.87, 14.07], [2.74, 6.52, 15.25], [15.06, 10.51, 10.41], [8.2, 13.05, 11.84], [11.55, 7.07, 13.37], [6.6, 1.78, 12.97], [4.76, 11.62, 4.84], [4.17, 10.9, 11.7], [3.86, 12.44, 1.45], [15.22, 11.6, 1.31], [1.22, 10.49, 14.4], [8.71, 4.89, 10.72], [7.16, 2.6, 6.7], [7.89, 10.13, 12.46], [10.55, 3.52, 14.38], [6.95, 13.76, 3.22], [2.0, 7.37, 10.97], [12.91, 0.42, 4.5], [2.28, 1.38, 12.76], [11.36, 6.8, 10.55], [9.98, 15.17, 6.06], [9.95, 12.35, 5.99], [6.07, 13.99, 6.97], [9.03, 12.32, 8.88], [13.92, 3.59, 14.53], [14.89, 1.11, 2.66], [14.51, 7.04, 5.54], [9.15, 0.1, 3.27], [10.74, 8.85, 4.9], [12.4, 2.02, 9.07], [8.12, 4.46, 4.77], [1.04, 12.99, 12.84], [7.53, 0.51, 0.14], [9.07, 12.56, 0.04], [6.48, 11.34, 8.39], [2.58, 8.57, 3.1], [3.43, 3.36, 4.48], [5.33, 13.4, 10.87], [6.35, 0.52, 9.1], [6.07, 9.72, 1.22], [0.88, 3.05, 7.11], [15.12, 6.45, 12.42], [8.31, 11.29, 2.75]]}}, "density": {"method": "The volume that VASP's r²SCAN+rVV10 gave after the learned potential's quench.", "known_error": "It was about 4% under the measured density in 32 chalcogenide glasses and films.", "g_per_cm3": 5.66}, "thermal_conductivity": {"method": "Calculated by the harmonic theory of Allen and Feldman, in r²SCAN+rVV10 without spin, by our plane-wave PAW DFT code. That relaxed the cell's atoms again at its volume, to 0.003 eV/Å, and found its force constants by perturbation theory, at 300 eV and Γ. They were interpolated to 4×4×4 wavevectors. The long-ranged forces of the Born charges are left out in this cell, where the filled and empty levels at that k-point, which may be a defect's, lie within 0.5 eV, and the levels there are smeared by 0.05 eV. A mode's diffusivity sums its couplings to the others by the heat flux, and we gave that sum's delta function a Gaussian's standard deviation of 0.26 meV, which is four spacings of the lower half of the modes. The modes have Bose–Einstein statistics, and the structure is frozen at every temperature. Anharmonicity, the long free paths of sound waves, any electrons' heat and a film's interfaces are left out.", "known_error": "It usually reads low, and it failed its check on changes. For about 35 chalcogenide glasses and films at room temperature, it gave a median of about 0.75 of the measured value, and 0.6 to 1.15 for eight in ten. Most bulk selenides read about 0.7, as did Ge₂Sb₂Te₅, the best-measured film, while one laboratory's films and two Te-rich glasses mostly read high. It followed the changes among bulk Ge–Ga–Se glasses, but among like tellurides it did worse than assuming none. Other temperatures are unchecked, and many such glasses soften or crystallise below 600 K.", "cautions": ["Some of these results are doubtful; see the notes after them."], "at_300_k_w_per_m_k": 0.138, "along_x_y_and_z_at_300_k_w_per_m_k": [0.137, 0.139, 0.137], "by_temperature_w_per_m_k": {"100 K": 0.131, "150 K": 0.135, "200 K": 0.136, "250 K": 0.137, "300 K": 0.138, "400 K": 0.138, "500 K": 0.138, "600 K": 0.138}, "notes_on_the_results": {"cautions": ["In this cell, some interpolated modes away from Γ are imaginary, and are left out."]}}, "run_times": ["r²SCAN+rVV10 relaxation, perturbation theory and Allen–Feldman sums in our DFT code (100 atoms): 3,282 s on 16 vCPUs (AMD EPYC)."]}